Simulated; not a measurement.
{"formula": "Nb4Rh5Ir", "space_group": "P-1", "property": "Mössbauer parameters", "of": {"nucleus": "193Ir"}, "method": {"name": "r²SCAN", "program": "dft", "known_error": "These runs use's own PAW data, which differ from the ground state's."}, "notes": ["Spin–orbit coupling is left out, which can move the gradients at and beside Ir. In our tests it moved some heavy elements' by next to nothing, and Bi's in Bi₂Se₃ by over half.", "Where the asymmetry is near 1, the signs and Vzz's axis say little."], "structure": {"cell": {"a": 4.778, "b": 5.537, "c": 6.318, "alpha": 76.39, "beta": 74.41, "gamma": 74.93}, "sites": [["Nb", "2i", 0.1932, 0.8136, 0.6202], ["Nb", "2i", 0.3745, 0.6173, 0.1935], ["Rh", "1a", 0, 0, 0], ["Rh", "2i", 0.2122, 0.3077, 0.5978], ["Rh", "2i", 0.3941, 0.0992, 0.2051], ["Ir", "1c", 0, 0.5, 0]], "relaxed_in": "r²SCAN", "starting_structure": "a calculated one from the Alexandria database"}, "values": {"sites": {"Ir": {"isomer_shift_mm_per_s": 1.31, "quadrupole_splitting_mm_per_s": -0.78, "Vzz_1e21_V_per_m2": -4.57, "asymmetry": 0.81, "Vzz_axis": "at 88° to its shortest bond (to Nb)"}}}, "ground_state": {"method": "r²SCAN", "program": "dft", "energy_above_hull_meV_per_atom": 46, "magnetic_order": "none"}, "notes_on_the_results": {"notes": ["The parameters are for atoms at rest. Velocities are for the γ ray of 73 keV. The splitting has the sign of eQVzz, for the ground level's tabulated quadrupole moment Q of +751 mb (Stone, IAEA, INDC(NDS)-0833, 2021).", "By Löwdin's projections in the DFT code, Ir's d orbitals hold 7.90 electrons, and dxy + dx²−y² − (dxz + dyz)/2 − dz² is −0.03, with z along the axis of Vzz. These counts move charge from anions to cations, so they compare only between sites with like neighbours, and to about 0.03 electron. A positive imbalance makes Vzz more positive, but uneven p orbitals, which aren't counted, often outweigh it.", "The isomer shift is against Ir metal, from the density at the nucleus by a straight line that is fitted to the measured shifts of 7 sites. So few sites make the known error itself unsure, and five of them are complex ions, which we calculated in salts of our own choice."]}, "run_times": {"this_property": ["r²SCAN single point with electric field gradients (10 atoms, 2,574 k-points): 1.8 min on 16 vCPUs (Intel Xeon).", "r²SCAN single point with electric field gradients on a coarser k-mesh as a check (10 atoms, 1,260 k-points): 83 s on 16 vCPUs (Intel Xeon).", "r²SCAN single point (10 atoms, 616 k-points): 31 s on 16 vCPUs (AMD EPYC).", "Together these used 60 vCPU-minutes."]}}